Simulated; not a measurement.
{"formula": "MgMn6Ge6", "space_group": "Immm", "property": "electric field gradients and quadrupole couplings", "method": {"name": "r²SCAN", "program": "dft", "known_error": "In our tests on 74 crystals, none a known magnet or with a U, 83 quadrupole couplings lay typically 10% from the measured ones, but small ones can be far off, and in four salts with nearly degenerate d orbitals Fe's Mössbauer splittings were mostly 1.6 to 3 times too large."}, "notes": ["The gradients are for atoms at rest. Vzz is the tensor's principal value of largest size. A coupling is the size of eQVzz/h, for the isotope's tabulated quadrupole moment Q (Stone, IAEA, INDC(NDS)-0833, 2021). A site's number counts its element's sites in the structure's order.", "The remaining notes are on the crystal's structure and ground state.", "A non-collinear magnetic order, of which none was calculated, may be lower.", "r²SCAN can give a metal moments that are too large, or that the real one lacks, and can choose the wrong order.", "r²SCAN's large moments on Mn made several metals' volumes over 5% too large in our tests."], "caution": "Some of these results are doubtful; see the notes after them.", "values": {"sites": {"Mg": {"Vzz_1e21_V_per_m2": -0.92, "asymmetry": 0.01, "isotope": "25Mg", "quadrupole_coupling_size_MHz": 4.41, "highest_NQR_line_MHz": 1.32}, "Mn1": {"Vzz_1e21_V_per_m2": -4.26, "asymmetry": 0.69, "Vzz_axis": "along c", "isotope": "55Mn", "quadrupole_coupling_size_MHz": 34.0, "highest_NQR_line_MHz": 9.46}, "Mn2": {"Vzz_1e21_V_per_m2": -5.0, "asymmetry": 0.51, "Vzz_axis": "at 52° to its shortest bond (to Ge)", "isotope": "55Mn", "quadrupole_coupling_size_MHz": 39.9, "highest_NQR_line_MHz": 11.5}, "Ge1": {"Vzz_1e21_V_per_m2": 1.13, "asymmetry": 0.08, "isotope": "73Ge", "quadrupole_coupling_size_MHz": 5.36, "highest_NQR_line_MHz": 0.893}, "Ge2": {"Vzz_1e21_V_per_m2": -15.6, "asymmetry": 0.12, "isotope": "73Ge", "quadrupole_coupling_size_MHz": 74.1, "highest_NQR_line_MHz": 12.3}, "Ge3": {"Vzz_1e21_V_per_m2": -15.1, "asymmetry": 0.32, "isotope": "73Ge", "quadrupole_coupling_size_MHz": 71.6, "highest_NQR_line_MHz": 11.8}}}, "structure": {"cell": {"a": 5.274, "b": 8.1, "c": 9.108}, "sites": [["Mg", "2a", 0, 0, 0], ["Mn", "4h", 0, 0.247, 0.5], ["Mn", "8k", 0.25, 0.25, 0.25], ["Ge", "4g", 0, 0.3387, 0], ["Ge", "4i", 0, 0, 0.3286], ["Ge", "4j", 0.5, 0, 0.1669]], "relaxed_in": "r²SCAN", "starting_structure": "a calculated one from the Alexandria database"}, "ground_state": {"method": "r²SCAN", "program": "dft", "energy_above_hull_meV_per_atom": 59, "magnetic_order": "antiferromagnetic", "kind_of_order_is_decided_in_this_method": false}, "notes_on_the_results": {"notes": ["By Löwdin's projections, Mn1's d orbitals hold 5.76 electrons, and dxy + dx²−y² − (dxz + dyz)/2 − dz² is −0.09, with z along the axis of Vzz; Mn2's d orbitals hold 5.83 electrons, and dxy + dx²−y² − (dxz + dyz)/2 − dz² is −0.14, with z along the axis of Vzz. These counts move charge from anions to cations, so they compare only between sites with like neighbours, and to about 0.03 electron. A positive imbalance makes Vzz more positive, but uneven p orbitals, which aren't counted, often outweigh it.", "At Mg, Ge1, Ge2 and Ge3, a coarser mesh of k-points may change the gradient by up to a quarter, or by 0.04 × 10²¹ V/m² where it is small.", "The gradients are those of the magnetic state, whose order, uneven filling of the orbitals or slight distortion can give a site a gradient or an asymmetry that the structure's symmetry forbids. Where it makes a site's atoms differ, the largest is given. Vzz runs from −15.6 to −14.6 at Ge2 and from −15.1 to −13.7 at Ge3. An NQR line leaves out the hyperfine field of that order, which would split it.", "The remaining notes are on the crystal's structure and ground state.", "The magnetic order is undecided, since the lowest states are too close to rank with confidence.", "In its magnetic order, a distortion shifts atoms by up to 0.03 Å, which is averaged out in the structure that is given."]}, "run_times": {"this_property": ["r²SCAN single point with electric field gradients, 2 runs (26 atoms, spin-polarised): 76 s (144 k-points) and 2.2 min (280 k-points) on 16 vCPUs (AMD EPYC).", "r²SCAN single point (26 atoms, 270 k-points, spin-polarised): 2.6 min on 16 vCPUs (AMD EPYC).", "Together these used 98 vCPU-minutes."]}}